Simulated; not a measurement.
{"formula": "BiFe2InO6", "space_group": "R3", "property": "orbital make-up of the electronic states", "method": {"name": "r²SCAN+U (U = 2.5 eV on Fe), with Löwdin's projections of the states", "program": "our DFT code", "known_error": "In our tests on eleven compounds of Cr to Ni, VASP's U, which acts on other orbitals than our DFT code's, gave the d states 1 to 9 points more of the valence edge, in one made the lowest empty state another band's, and moved the d states' centre up by up to 0.4 eV and the anion's p down by up to 0.6 in the five where those were compared, while another choice of orbitals often changes a share by 10 to 60% of itself."}, "notes": ["Our DFT code projects the states on free atoms' orbitals, made orthogonal by Löwdin's method, and our own script averages over energy, so counts and shares are approximate.", "A shell's centre is the mean energy of the middle 80% of its filled states, over all its element's atoms, and its marks are the means around their 10% and 90% points. Its count includes its share of the bonds, so a formally empty shell has one too.", "What a shell has below the lowest energy that is counted, as in the 2s bands of N, O and F, is left out, so its count can be short.", "Energies are from the valence-band top, and states are counted down to −12 eV, or −17 for Bi 6s and In 5s. A shell may have gaps between its marks, so its centre is a mean and needn't be a level. Weight in a distant band can pull a mark far out, and the centre too.", "The U lowers the filled states of the shell that it acts on and raises the empty ones, so these figures depend on its size.", "The shares of the highest filled and the lowest empty state are means over any states that are degenerate with them. Those within 0.3 eV can differ, since a flatter band nearby can outweigh that state.", "The rest of the states lies in shells that aren't named, such as most elements' outer s, or in no orbital, as between the atoms. Most metals' empty p shells aren't projected on, so their neighbours' counts and shares take in part of that weight.", "These states are calculated without spin–orbit coupling, which would split Bi 6p and In 5p.", "The remaining notes are on the crystal's structure and ground state.", "In our tests on oxides, the gap in r²SCAN with a U missed measured ones by 0.5 eV on average, and was about as often too wide as too narrow.", "r²SCAN+U can choose the wrong magnetic order, or give one to a crystal that really has none."], "values": {"filled_shells": {"Bi 6s": {"electrons_per_atom": 1.8, "centre_eV": -8.42, "lower_mark_eV": -9.9, "upper_mark_eV": -0.5}, "Bi 6p": {"electrons_per_atom": 1.3, "centre_eV": -4.12, "lower_mark_eV": -6.3, "upper_mark_eV": -2.2}, "Fe 3d": {"electrons_per_atom": 5.7, "centre_eV": -5.97, "lower_mark_eV": -7.1, "upper_mark_eV": -2.0}, "In 5s": {"electrons_per_atom": 0.6, "centre_eV": -5.5, "lower_mark_eV": -7.2, "upper_mark_eV": -3.7}, "In 5p": {"electrons_per_atom": 0.7, "centre_eV": -3.99, "lower_mark_eV": -6.4, "upper_mark_eV": -2.2}, "O 2p": {"electrons_per_atom": 5.1, "centre_eV": -3.09, "lower_mark_eV": -6.0, "upper_mark_eV": -1.0}}, "shares_within_0.3_eV_of_the_valence_band_top_percent": {"O 2p": 76, "Bi 6s": 13, "Fe 3d": 7, "Bi 6p": 1, "the rest": 2}, "shares_within_0.3_eV_of_the_conduction_band_bottom_percent": {"Fe 3d": 87, "O 2p": 7, "In 5s": 2, "Bi 6p": 2, "the rest": 2}, "shares_of_the_highest_filled_state_percent": {"O 2p": 80, "Bi 6s": 14, "Fe 3d": 2, "Bi 6p": 1, "In 5p": 1, "the rest": 2}, "shares_of_the_lowest_empty_state_percent": {"Fe 3d": 75, "In 5s": 8, "Bi 6p": 7, "O 2p": 3, "the rest": 7}}, "structure": {"cell": {"a": 5.43, "c": 13.953}, "sites": [["Bi", "3a", 0, 0, 0], ["Fe", "3a", 0, 0, 0.2253], ["Fe", "3a", 0, 0, 0.7244], ["In", "3a", 0, 0, 0.5081], ["O", "9b", 0.0527, 0.7023, 0.7912], ["O", "9b", 0.0933, 0.3506, 0.2917]], "relaxed_in": "r²SCAN+U (U = 2.5 eV on Fe)", "starting_structure": "a calculated one from the Alexandria database"}, "ground_state": {"method": "r²SCAN+U", "program": "our DFT code", "energy_above_hull_meV_per_atom": 52, "magnetic_order": "ferrimagnetic"}, "run_times": {"this_property": ["Our DFT code, r²SCAN+U single point with density of states (10 atoms, 6×6×6 k-mesh, 13×13×13 k-mesh for the density of states, spin-polarised): 54 s on 16 vCPUs (AMD EPYC)."]}}